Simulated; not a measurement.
{"formula": "CuGeF5", "space_group": "Immm", "property": "band gap", "method": {"name": "HSE06, without phonons or spin–orbit coupling, but for the values that name the coupling", "program": "dft", "known_error": "In our tests on 80 compounds of Cu or Ag, HSE06 missed the measured gap by 0.35 eV on average, and was usually too narrow."}, "notes": ["HSE06's band edges were sought on its k-mesh, at points where the ground state's bands lie at or near their edges, and where its own levels pointed to a narrower gap. So a place that symmetry doesn't fix is usually taken from those bands, and is only rough.", "The change that spin–orbit coupling makes to the gap is from HSE06 made self-consistent with it.", "Coordinates of k are in the reciprocal axes of the conventional cell."], "structure": {"cell": {"a": 3.782, "b": 6.411, "c": 7.556}, "sites": [["Cu", "2a", 0, 0, 0], ["Ge", "2c", 0.5, 0.5, 0], ["F", "2d", 0.5, 0, 0.5], ["F", "4h", 0, 0.2775, 0.5], ["F", "4i", 0, 0, 0.264]], "relaxed_in": "r²SCAN", "starting_structure": "a calculated one from the Alexandria database"}, "values": {"band_gap_eV": 1.54, "gap_type": "indirect, but nearly direct", "valence_top_at": "near k = (0.19, 0, 0)", "conduction_bottom_at": "Γ", "least_direct_gap_eV": 1.56, "least_direct_gap_at": "Γ", "band_gap_with_spin_orbit_eV": 1.51, "least_direct_gap_with_spin_orbit_eV": 1.53}, "ground_state": {"method": "r²SCAN", "program": "dft", "energy_above_hull_meV_per_atom": 90, "band_gap_eV": 0.06, "magnetic_order": "none"}, "run_times": {"this_property": ["HSE06 single point with band energies (7 atoms, 256 k-points, bands at 4 k-points): 29 s on 16 vCPUs (AMD EPYC).", "r²SCAN+SOC single point with band energies (7 atoms, 288 k-points, with a search for the band edges over many further k-points): 10 s on 16 vCPUs (AMD EPYC).", "HSE06+SOC single point with band energies (7 atoms, 256 k-points, bands at 1 k-point): 2.9 min on 16 vCPUs (AMD EPYC).", "Together these used 57 vCPU-minutes."]}}